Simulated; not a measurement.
{"formula": "Ba2YCu4O8", "space_group": "Cmmm", "property": "surface energy and work function", "of": {"face": "(0 1 0)", "terminations": ["Ba, with O at 0.28 Å beneath it as cut", "Cu, with 2 O at 0.23 Å beneath it as cut"]}, "method": {"name": "r²SCAN on a slab", "program": "dft", "known_error": "In our r²SCAN tests on four faces of Fe and Ni, work functions were 0.25 to 1.0 eV too low, and Fe's mean surface energy matched measurement; other magnets' are untested."}, "notes": ["The slab was started in the crystal's magnetic order, and no other was tried at the face.", "The surface stress is rough: in our test on one face of a metal, it went from 0.8 to 1.9 N/m with the mesh and the thickness.", "The moments are sizes, for each element's outermost atoms, however deep those lie. Each is within a sphere whose radius is about 0.4 of its atom's shortest bond, so a change in that bond at the face changes the value by that alone.", "The cut breaks 26.9 Ba–O (2.95 to 2.96 Å) and 6.7 Cu–O (2.29 Å) bonds per nm², for the two new faces together.", "The slab's two sides differ, so its energy and stress are their means, and any pair of numbers is in the order of the terminations.", "The slab is bare and stoichiometric. A learned potential (PET-OMat) chose its cut and starting positions, from which r²SCAN relaxed it, with its middle held. A reconstruction may have been missed, and no other thickness was tried.", "The remaining notes are on the crystal's structure and ground state.", "Without a U, r²SCAN can turn an insulating oxide or halide with moments into a metal.", "r²SCAN can give a metal moments that are too large, or that the real one lacks, and can choose the wrong order."], "caution": "The crystal's structure or ground state is in some doubt; see the notes after the results.", "values": {"mean_surface_energy_J_per_m2": 0.83, "work_function_eV": [2.19, 5.72], "mean_tensile_surface_stress_averaged_over_directions_N_per_m": 1.4, "outer_atoms_move_out_from_slab_middle_A": [{"Ba": -0.29}, {"Cu": -0.02}], "moment_within_spheres_of_topmost_atoms_μB": [{"Cu": 0.43}, {"Cu": 0.28}], "their_moment_within_spheres_in_the_crystal_μB": [{"Cu": 0.02}, {"Cu": 0.47}]}, "structure": {"cell": {"a": 3.854, "b": 27.102, "c": 3.857}, "sites": [["Ba", "4i", 0, 0.1352, 0], ["Y", "2a", 0, 0, 0], ["Cu", "4j", 0, 0.2872, 0.5], ["Cu", "4j", 0, 0.4389, 0.5], ["O", "4i", 0, 0.4472, 0], ["O", "4j", 0, 0.0525, 0.5], ["O", "4j", 0, 0.2182, 0.5], ["O", "4j", 0, 0.3543, 0.5]], "relaxed_in": "r²SCAN", "starting_structure": "a measured one from the Crystallography Open Database", "slab": {"atoms": 30, "thickness_A": 13.6, "surface_cell": {"a": 5.45, "b": 5.45, "gamma": 90.0}}}, "ground_state": {"method": "r²SCAN", "program": "dft", "energy_above_hull_meV_per_atom": 0, "magnetic_order": "antiferromagnetic"}, "notes_on_the_results": {"notes": ["The remaining notes are on the crystal's structure and ground state.", "Learned potentials relaxed some other structures of this formula and put them higher, and DFT didn't calculate them, so one may still be lower."]}, "run_times": {"this_property": ["The learned potential PET-OMat, first guess at the structure, which DFT may not use (30 atoms): 16 s on 4 vCPUs (AMD EPYC).", "The learned potential PET-OMat, screening and relaxations of candidate slabs, 4 runs: from 90 s (at most 96 atoms, 1 face) to 4.5 min (at most 135 atoms, 4 faces) on 16 vCPUs (AMD EPYC), summing to 11 min.", "r²SCAN relaxation in a fixed cell, 4 runs (spin-polarised, cell with vacuum): from 1.9 min (30 atoms, 49 k-points, 4 steps) to 5.6 min (90 atoms, 15 k-points, 7 steps) on 16 vCPUs (AMD EPYC), summing to 15 min.", "r²SCAN single point, 6 runs (spin-polarised): from 2.1 min (30 atoms, 500 k-points) to 9.9 min (90 atoms, 32 k-points, cell with vacuum) on 16 vCPUs, summing to 29 min.", "Together these used 15 vCPU-hours.", "These runs were for 3 cuts of its faces together."]}}